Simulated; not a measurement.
{"formula": "Sr2PtSbO6", "space_group": "C2/m", "property": "surface energy and band edges", "of": {"face": "(2 0 -1)", "termination": "half a plane of O, with half a plane of Sb at 0.35 Å, half a plane of O at 0.69 Å and Sr at 1.41 Å beneath it as cut"}, "method": {"name": "r²SCAN on a slab, with HSE06 for the band edges that are marked so", "program": "dft", "known_error": "Magnets with a gap are untested, and on ten faces of other crystals ionisation energies were on average 0.8 eV too low in r²SCAN and 0.4 eV off in HSE06, and up to 1.7 and 1.1 too low."}, "notes": ["The slab was started in the crystal's magnetic order, and no other was tried at the face.", "The band edges are the crystal's own, and leave out the face's states in the gap.", "The moments are sizes, for each element's outermost atoms, however deep those lie. Each is within a sphere whose radius is about 0.4 of its atom's shortest bond, so a change in that bond at the face changes the value by that alone.", "The cut isn't flat, but goes round some atoms.", "The cut breaks 12.1 Sr–O (2.44 to 2.92 Å) and 6.1 Sb–O (2.03 Å) bonds per nm², for the two new faces together.", "The slab's atoms weren't shaken in DFT, so any distortion that orders the orbitals at the face may have been missed. In our tests with a U on six faces whose ions have a choice of orbitals, shaking lowered two surface energies, by 12 and 23%.", "The slab is bare and stoichiometric. A learned potential (PET-OMat) chose its cut and starting positions, from which r²SCAN relaxed it, with its middle held. A reconstruction may have been missed.", "The remaining notes are on the crystal's structure and ground state.", "With spin–orbit coupling a gap in r²SCAN is usually too narrow, so it needn't be nearer the real one than the gap without.", "The magnetic orders were compared without spin–orbit coupling, which is strong on Pt, and can change which is lowest.", "r²SCAN can choose the wrong magnetic order, or give one to a crystal that really has none."], "caution": "Some of these results are doubtful; see the notes after them.", "structure": {"cell": {"a": 11.077, "b": 5.426, "c": 4.98, "beta": 109.61}, "sites": [["Sr", "4i", 0.2324, 0, 0.7151], ["Pt", "2a", 0, 0, 0], ["Sb", "2d", 0, 0.5, 0.5], ["O", "4i", 0.3261, 0, 0.2334], ["O", "8j", 0.073, 0.2468, 0.2952]], "relaxed_in": "r²SCAN", "starting_structure": "a calculated one from the Alexandria database", "slab": {"atoms": 100, "thickness_A": 21.4, "surface_cell": {"a": 6.66, "b": 10.16, "gamma": 77.3}}}, "values": {"surface_energy_J_per_m2": 1.1, "ionisation_energy_eV": 5.3, "electron_affinity_eV": 4.73, "ionisation_energy_hse06_eV": 6.68, "electron_affinity_hse06_eV": 4.89, "gap_at_face_eV": 0.24, "filled_surface_states_above_valence_top_eV": 0.33, "tensile_surface_stress_averaged_over_directions_N_per_m": 0.0, "outer_atoms_move_out_from_slab_middle_A": {"O": 0.05}, "moment_within_spheres_of_topmost_atoms_μB": {"Pt": 0.35}, "their_moment_within_spheres_in_the_crystal_μB": {"Pt": 0.39}}, "ground_state": {"method": "r²SCAN", "program": "dft", "energy_above_hull_meV_per_atom": 64, "magnetic_order": "antiferromagnetic"}, "notes_on_the_results": {"notes": ["Relaxing moves O atoms by up to 1.0 Å, so the values are of a face that has rearranged, and may no longer end as it was cut.", "HSE06 changes the step in potential across the face by 0.5 eV, far more than usual, so its band edges are less sure.", "The values leave out spin–orbit coupling, which takes the crystal's gap from 0.57 to 0.40 eV, and can move both band edges.", "The remaining notes are on the crystal's structure and ground state.", "Without a U, the gap in r²SCAN of a compound with moments on an open d shell can be several times too narrow."]}, "run_times": {"this_property": ["The learned potential PET-OMat, first guess at the structure, which DFT may not use (20 atoms): 8 s on 4 vCPUs (Intel Xeon).", "The learned potential PET-OMat, screening and relaxations of candidate slabs, 4 runs: from 1.9 min (at most 96 atoms, 1 face) to 9.3 min (at most 200 atoms, 2 faces) on 16 vCPUs (AMD EPYC), summing to 21 min.", "r²SCAN relaxation in a fixed cell, 8 runs (spin-polarised, cell with vacuum): from 24 s (40 atoms, 9 k-points, 5 steps) to 8.9 min (100 atoms, 24 k-points, 6 steps) on 16 vCPUs, summing to 26 min.", "r²SCAN single point, 12 runs (spin-polarised): from 20 s (40 atoms, 9 k-points, cell with vacuum) to 11 min (100 atoms, 54 k-points, cell with vacuum) on 16 vCPUs, summing to 32 min.", "HSE06 single point with band energies (20 atoms, 36 k-points, bands at 4 k-points, spin-polarised): 37 s on 16 vCPUs (AMD EPYC).", "r²SCAN single point with band energies, 4 runs (spin-polarised): from 9 s (20 atoms, 36 k-points, bands at 1 k-point) to 16 min (100 atoms, 54 k-points, bands at 17 k-points, cell with vacuum) on 16 vCPUs, summing to 18 min.", "HSE06 single point, 3 runs (spin-polarised, cell with vacuum): from 3.4 min (40 atoms, 9 k-points) to 8.7 min (60 atoms, 8 k-points) on 16 vCPUs (AMD EPYC), summing to 19 min.", "Together these used 31 vCPU-hours.", "These runs were for 3 cuts of its faces together."]}}